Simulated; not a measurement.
{"series": "one dangling bond's passivants (at H182, a dangling bond on C, backed by three Si (a C adatom over a second-layer C)) in a stack of SiO₂ on the polar faces of 4H-SiC, by the passivant", "what_changes": "the passivant", "about": "These values are gathered from the members' own records, and the series may have further members that aren't given here. A pair of members is compared in the methods that have both. The methods disagree on it if two put it in opposite orders, each by more than any stated margin, and it's otherwise too close to tell if one is within that margin. Signs are counted likewise. A percentage is null where the mean size is within the margin. Agreement between methods doesn't show that they're right.", "quantities": [{"quantity": "the energy that passivation takes up, in eV, with atoms exchanged with their elements and the Fermi level at mid-gap in 4H-SiC", "methods_and_checks": ["Plane-wave PAW DFT, with waves that fade out about a cutoff of 510 eV and end at 561, the one k-point (¼, ¼, ¼) and 0.01 eV of Gaussian smearing. The meta-GGA r²SCAN and the screened hybrid HSE06 each relaxed all the atoms, at a fixed lattice. The learned potential PET-MAD proposed the forms. Each defect is in its lowest held charge, and a group such as OH is whole unless a note says otherwise. A layer's band edges are calculated apart, in the same functional on a k-mesh, and lined up by the potential at its inner atoms. They are the bulk material's, and lack a thin layer's confinement, though a monolayer's are those of the lone sheet. A crystal's have r²SCAN's shift from spin–orbit coupling, which nothing else has, and a glass's lie in the tails of its bands. Against 10 measured activation energies of H₂'s reaction with dangling bonds and of the H's loss, with zero-point terms, HSE06 was 0.35 eV off on average (16% of their size). That missed our marks, but beat predicting no change between like cases. The others' mean misses were: HISS 0.36 eV (17%), r²SCAN 0.39 eV (18%). At the Si and Ge of a channel, its barriers counted from H₂ in the gas were on average 0.33 eV too low (21%), and its energies to free an H atom 0.48 eV too high (18%). Some of the measured barriers count from H₂ dissolved in the oxide, which could move that first error by 0.1 eV (6%) either way. Those are all in Si, SiGe, SiC or SiO₂, and no other material's, passivant's or step's energy was checked. r²SCAN's anharmonic X–H stretches were on average 2.6% from 12 measured ones, some of them on free surfaces. That failed our check, as it did no better between like cases than predicting no change. Against 10 measured levels of dangling bonds at Si and SiC under SiO₂, HSE06 was 0.58 eV off on average (28% of the gap). That failed our check, as it did no better between like cases than predicting no change. On Si its +1/0 levels were on average 0.31 eV too low (28%), and its 0/−1 levels 0.13 eV too high (12%). On SiC those of a C adatom over a second-layer C, which may not be the measured centre, were 2.01 eV too high (62%). On the hollow site, which was tried afterwards, its +1/0 level was 0.43 eV too low (13%), and its 0/−1 level 0.92 eV too high (28%). Against 46 measured levels of main-group defects in bulk crystals, placed in the middle of such stacks' channels, HSE06 gave a value for 43, and was 0.13 eV off on average (7% of the gap). That missed our marks, but beat predicting no change between like cases. Against 24 measured levels of transition metals placed likewise, HSE06 was 0.18 eV off on average (13% of the gap). That passed our check. Against 9 measured levels in insulators, which are less surely assigned, HSE06 gave a value for 7, and was 0.54 eV off on average (8% of the insulator's calculated gap), mostly too low. That missed our marks, but beat predicting no change between like cases. Against 36 measured valence offsets at insulators, HSE06 was 0.73 eV off on average (36% of their size), mostly too low. That missed our marks, but beat predicting no change between like cases. HSE06's isotropic hyperfine couplings were a median of 22% from 9 measured ones. That missed our marks, but beat predicting no change between like cases. For SiO₂ on the polar faces of 4H-SiC, the HSE06 barrier for holes from 4H-SiC into amorphous SiO₂, at its (0001) face, is 0.64 eV (23%) under the median of 4 laboratories' measurements, which span 1.1 eV. For SiO₂ on the polar faces of 4H-SiC, the HSE06 barrier for electrons from the valence edge of 4H-SiC into amorphous SiO₂, at its (0001) face, is 0.72 eV (12%) under one laboratory's measurement."], "members": [{"member": "B in place of the C", "note": "At mid-gap HSE06 has the charge +1 when bare, and 0 with the passivant. With the passivant: In HSE06's charge +2 every held start rebonded, so that the defect left the site at which it was made, or spread into the glass. A level to a charge that stayed includes that rearrangement, which needn't be undone when the carrier returns.", "HSE06": -1.08, "HISS": -1.05, "r²SCAN": -1.23}, {"member": "Cl", "note": "At mid-gap HSE06 has the charge +1 when bare, and 0 with the passivant. The stack was built round an H atom at this site, so a larger passivant may have less room than one that was there as the insulator grew. In HSE06 the passivant isn't only a cap, as it also bonds to other atoms: in charge +2, Si178. Such a charge's energies aren't those of one bond. With the passivant: In HSE06's charge +2 every held start rebonded, so that the defect left the site at which it was made, or spread into the glass. A level to a charge that stayed includes that rearrangement, which needn't be undone when the carrier returns. With the passivant: In r²SCAN charge +1 lies 1.42 eV lower, by its relaxation alone, once the defect has moved to a site nearby, which isn't counted here.", "HSE06": -0.63, "HISS": -0.64, "r²SCAN": -0.87}, {"member": "F", "note": "At mid-gap HSE06 has the charge +1 when bare, and 0 with the passivant. The stack was built round an H atom at this site, so a larger passivant may have less room than one that was there as the insulator grew.", "HSE06": -3.07, "HISS": -3.1, "r²SCAN": -3.21}, {"member": "H", "note": "At mid-gap HSE06 has the charge +1 when bare, and 0 with the passivant. With the passivant: In HSE06's charge +2 every held start rebonded, so that the defect left the site at which it was made, or spread into the glass. A level to a charge that stayed includes that rearrangement, which needn't be undone when the carrier returns.", "HSE06": -1.47, "HISS": -1.42, "r²SCAN": -1.54}, {"member": "N in place of the C", "note": "At mid-gap HSE06 has the charge +1 when bare, and 0 with the passivant. With the passivant: In HSE06's charge −1 and −2 every held start rebonded, so that the defect left the site at which it was made, or spread into the glass. A level to a charge that stayed includes that rearrangement, which needn't be undone when the carrier returns.", "HSE06": -0.53, "HISS": -0.41, "r²SCAN": -0.71}, {"member": "NH₂", "note": "At mid-gap HSE06 has the charge +1 when bare, and +1 with the passivant. The stack was built round an H atom at this site, so a larger passivant may have less room than one that was there as the insulator grew. In HSE06 the passivant isn't only a cap, as it also bonds to other atoms: in charge +2 and +1, Si176. Such a charge's energies aren't those of one bond. With the passivant: In HSE06's charge +2 and +1 every held start rebonded, so that the defect left the site at which it was made, or spread into the glass. A level to a charge that stayed includes that rearrangement, which needn't be undone when the carrier returns.", "HSE06": -1.49, "HISS": -1.73, "r²SCAN": -1.56}, {"member": "O", "note": "At mid-gap HSE06 has the charge +1 when bare, and 0 with the passivant. The stack was built round an H atom at this site, so a larger passivant may have less room than one that was there as the insulator grew. With the passivant: In HSE06's charge +3, +2, +1, 0 and −1 every held start rebonded, so that the defect left the site at which it was made, or spread into the glass. With the passivant: In HSE06's charge +3 and +2 the defect's rebonding has left Si175 short of a bond, about 4 Å away and 0.8 Å into the 4H-SiC from interface 1, the Si face, (0001), of 4H-SiC under SiO₂. In charge +2 an unpaired electron is centred there. In HSE06's charge +3 and +2 the defect's rebonding has left Si176 short of a bond, about 4 Å away and 1.2 Å into the 4H-SiC from interface 1, the Si face, (0001), of 4H-SiC under SiO₂. A carrier on such an atom counts as staying at the defect, but the place given doesn't follow it there.", "HSE06": -2.14, "HISS": -2.15, "r²SCAN": -2.46}, {"member": "OH", "note": "At mid-gap HSE06 has the charge +1 when bare, and 0 with the passivant. The stack was built round an H atom at this site, so a larger passivant may have less room than one that was there as the insulator grew. With the passivant: In HSE06's charge +2 and +1 every held start rebonded, so that the defect left the site at which it was made, or spread into the glass. A level to a charge that stayed includes that rearrangement, which needn't be undone when the carrier returns.", "HSE06": -2.86, "HISS": -2.91, "r²SCAN": -2.96}, {"member": "P in place of the C", "note": "At mid-gap HSE06 has the charge +1 when bare, and 0 with the passivant.", "HSE06": -2.4, "HISS": -2.4, "r²SCAN": -2.48}, {"member": "SH", "note": "At mid-gap HSE06 has the charge +1 when bare, and +1 with the passivant. The stack was built round an H atom at this site, so a larger passivant may have less room than one that was there as the insulator grew. In HSE06 the passivant isn't only a cap, as it also bonds to other atoms: in charge +2 and +1, Si178. Such a charge's energies aren't those of one bond. With the passivant: In HSE06's charge +2 and +1 every held start rebonded, so that the defect left the site at which it was made, or spread into the glass. A level to a charge that stayed includes that rearrangement, which needn't be undone when the carrier returns. With the passivant: In r²SCAN charge 0 lies 0.30 eV lower, by its relaxation alone, once the defect has moved to a site nearby, which isn't counted here.", "HSE06": -0.52, "HISS": -0.69, "r²SCAN": -0.64}], "agreement": {"margin": 0.05, "all methods": {"on_each_member's_sign": {"agree": 10, "disagree": 0}, "on_each_pair's_order": {"agree": 41, "disagree": 1, "too_close_to_tell": 3}}, "HISS against HSE06": {"on_each_member's_sign": {"agree": 10, "disagree": 0}, "on_each_pair's_order": {"agree": 42, "disagree": 0, "too_close_to_tell": 3}, "mean_difference": -0.031, "mean_absolute_difference_as_percent_of_the_mean_size": 4.4, "mean_absolute_difference_in_changes_between_members_as_percent_of_their_mean_size": 10.3}, "r²SCAN against HSE06": {"on_each_member's_sign": {"agree": 10, "disagree": 0}, "on_each_pair's_order": {"agree": 42, "disagree": 0, "too_close_to_tell": 3}, "mean_difference": -0.147, "mean_absolute_difference_as_percent_of_the_mean_size": 9.1, "mean_absolute_difference_in_changes_between_members_as_percent_of_their_mean_size": 8.0}}}, {"quantity": "the level +2/+1 with the passivant, in eV over the valence edge of 4H-SiC", "methods_and_checks": ["Plane-wave PAW DFT, with waves that fade out about a cutoff of 510 eV and end at 561, the one k-point (¼, ¼, ¼) and 0.01 eV of Gaussian smearing. The meta-GGA r²SCAN and the screened hybrid HSE06 each relaxed all the atoms, at a fixed lattice. The learned potential PET-MAD proposed the forms. Each defect is in its lowest held charge, and a group such as OH is whole unless a note says otherwise. A layer's band edges are calculated apart, in the same functional on a k-mesh, and lined up by the potential at its inner atoms. They are the bulk material's, and lack a thin layer's confinement, though a monolayer's are those of the lone sheet. A crystal's have r²SCAN's shift from spin–orbit coupling, which nothing else has, and a glass's lie in the tails of its bands. Against 10 measured activation energies of H₂'s reaction with dangling bonds and of the H's loss, with zero-point terms, HSE06 was 0.35 eV off on average (16% of their size). That missed our marks, but beat predicting no change between like cases. The others' mean misses were: HISS 0.36 eV (17%), r²SCAN 0.39 eV (18%). At the Si and Ge of a channel, its barriers counted from H₂ in the gas were on average 0.33 eV too low (21%), and its energies to free an H atom 0.48 eV too high (18%). Some of the measured barriers count from H₂ dissolved in the oxide, which could move that first error by 0.1 eV (6%) either way. Those are all in Si, SiGe, SiC or SiO₂, and no other material's, passivant's or step's energy was checked. r²SCAN's anharmonic X–H stretches were on average 2.6% from 12 measured ones, some of them on free surfaces. That failed our check, as it did no better between like cases than predicting no change. Against 10 measured levels of dangling bonds at Si and SiC under SiO₂, HSE06 was 0.58 eV off on average (28% of the gap). That failed our check, as it did no better between like cases than predicting no change. On Si its +1/0 levels were on average 0.31 eV too low (28%), and its 0/−1 levels 0.13 eV too high (12%). On SiC those of a C adatom over a second-layer C, which may not be the measured centre, were 2.01 eV too high (62%). On the hollow site, which was tried afterwards, its +1/0 level was 0.43 eV too low (13%), and its 0/−1 level 0.92 eV too high (28%). Against 46 measured levels of main-group defects in bulk crystals, placed in the middle of such stacks' channels, HSE06 gave a value for 43, and was 0.13 eV off on average (7% of the gap). That missed our marks, but beat predicting no change between like cases. Against 24 measured levels of transition metals placed likewise, HSE06 was 0.18 eV off on average (13% of the gap). That passed our check. Against 9 measured levels in insulators, which are less surely assigned, HSE06 gave a value for 7, and was 0.54 eV off on average (8% of the insulator's calculated gap), mostly too low. That missed our marks, but beat predicting no change between like cases. Against 36 measured valence offsets at insulators, HSE06 was 0.73 eV off on average (36% of their size), mostly too low. That missed our marks, but beat predicting no change between like cases. HSE06's isotropic hyperfine couplings were a median of 22% from 9 measured ones. That missed our marks, but beat predicting no change between like cases. For SiO₂ on the polar faces of 4H-SiC, the HSE06 barrier for holes from 4H-SiC into amorphous SiO₂, at its (0001) face, is 0.64 eV (23%) under the median of 4 laboratories' measurements, which span 1.1 eV. For SiO₂ on the polar faces of 4H-SiC, the HSE06 barrier for electrons from the valence edge of 4H-SiC into amorphous SiO₂, at its (0001) face, is 0.72 eV (12%) under one laboratory's measurement."], "members": [{"member": "B in place of the C", "note": "In HSE06 these two charges are never the lowest together. With the passivant: In HSE06's charge +2 every held start rebonded, so that the defect left the site at which it was made, or spread into the glass. A level to a charge that stayed includes that rearrangement, which needn't be undone when the carrier returns.", "HSE06": 0.23, "HISS": 0.51, "TASK": -0.58, "r²SCAN": -0.33}, {"member": "Cl", "note": "In HSE06 these two charges are never the lowest together. The stack was built round an H atom at this site, so a larger passivant may have less room than one that was there as the insulator grew. In HSE06 the passivant isn't only a cap, as it also bonds to other atoms: in charge +2, Si178. Such a charge's energies aren't those of one bond. With the passivant: In HSE06's charge +2 every held start rebonded, so that the defect left the site at which it was made, or spread into the glass. A level to a charge that stayed includes that rearrangement, which needn't be undone when the carrier returns. With the passivant: In r²SCAN charge +1 lies 1.42 eV lower, by its relaxation alone, once the defect has moved to a site nearby, which isn't counted here.", "HSE06": 1.79, "HISS": 2.19, "TASK": 1.42, "r²SCAN": 1.3}, {"member": "H", "note": "In HSE06 these two charges are never the lowest together. With the passivant: In HSE06's charge +2 every held start rebonded, so that the defect left the site at which it was made, or spread into the glass. A level to a charge that stayed includes that rearrangement, which needn't be undone when the carrier returns.", "HSE06": 1.18, "HISS": 1.62, "TASK": 0.67}, {"member": "N in place of the C", "note": "With the passivant: In HSE06's charge −1 and −2 every held start rebonded, so that the defect left the site at which it was made, or spread into the glass. A level to a charge that stayed includes that rearrangement, which needn't be undone when the carrier returns.", "HSE06": 0.67, "HISS": 0.87, "TASK": 0.19, "r²SCAN": 0.19}, {"member": "NH₂", "note": "The stack was built round an H atom at this site, so a larger passivant may have less room than one that was there as the insulator grew. In HSE06 the passivant isn't only a cap, as it also bonds to other atoms: in charge +2 and +1, Si176. Such a charge's energies aren't those of one bond. With the passivant: In HSE06's charge +2 and +1 every held start rebonded, so that the defect left the site at which it was made, or spread into the glass. A level to a charge that stayed includes that rearrangement, which needn't be undone when the carrier returns.", "HSE06": 1.09, "HISS": 1.36, "TASK": 0.61, "r²SCAN": 0.57}, {"member": "O", "note": "The stack was built round an H atom at this site, so a larger passivant may have less room than one that was there as the insulator grew. With the passivant: In HSE06's charge +3, +2, +1, 0 and −1 every held start rebonded, so that the defect left the site at which it was made, or spread into the glass. With the passivant: In HSE06's charge +3 and +2 the defect's rebonding has left Si175 short of a bond, about 4 Å away and 0.8 Å into the 4H-SiC from interface 1, the Si face, (0001), of 4H-SiC under SiO₂. In charge +2 an unpaired electron is centred there. In HSE06's charge +3 and +2 the defect's rebonding has left Si176 short of a bond, about 4 Å away and 1.2 Å into the 4H-SiC from interface 1, the Si face, (0001), of 4H-SiC under SiO₂. A carrier on such an atom counts as staying at the defect, but the place given doesn't follow it there.", "HSE06": 0.55, "HISS": 0.93, "TASK": 0.27, "r²SCAN": 0.21}, {"member": "OH", "note": "In HSE06 these two charges are never the lowest together. The stack was built round an H atom at this site, so a larger passivant may have less room than one that was there as the insulator grew. With the passivant: In HSE06's charge +2 and +1 every held start rebonded, so that the defect left the site at which it was made, or spread into the glass. A level to a charge that stayed includes that rearrangement, which needn't be undone when the carrier returns.", "HSE06": 0.94, "HISS": 1.27, "TASK": 0.55, "r²SCAN": 0.49}, {"member": "P in place of the C", "HSE06": 0.59, "HISS": 0.83, "TASK": 0.29, "r²SCAN": 0.2}, {"member": "SH", "note": "The stack was built round an H atom at this site, so a larger passivant may have less room than one that was there as the insulator grew. In HSE06 the passivant isn't only a cap, as it also bonds to other atoms: in charge +2 and +1, Si178. Such a charge's energies aren't those of one bond. With the passivant: In HSE06's charge +2 and +1 every held start rebonded, so that the defect left the site at which it was made, or spread into the glass. A level to a charge that stayed includes that rearrangement, which needn't be undone when the carrier returns. With the passivant: In r²SCAN charge 0 lies 0.30 eV lower, by its relaxation alone, once the defect has moved to a site nearby, which isn't counted here.", "HSE06": 0.81, "HISS": 1.06, "TASK": 0.36, "r²SCAN": 0.31}], "agreement": {"margin": 0.05, "HISS against HSE06": {"on_each_member's_sign": {"agree": 9, "disagree": 0}, "on_each_pair's_order": {"agree": 33, "disagree": 1, "too_close_to_tell": 2}, "mean_difference": 0.31, "mean_absolute_difference_as_percent_of_the_mean_size": 35.5, "mean_absolute_difference_in_changes_between_members_as_percent_of_their_mean_size": 18.7}, "TASK against HSE06": {"on_each_member's_sign": {"agree": 8, "disagree": 1}, "on_each_pair's_order": {"agree": 33, "disagree": 2, "too_close_to_tell": 1}, "mean_difference": -0.452, "mean_absolute_difference_as_percent_of_the_mean_size": 51.8, "mean_absolute_difference_in_changes_between_members_as_percent_of_their_mean_size": 32.6}, "r²SCAN against HSE06": {"on_each_member's_sign": {"agree": 7, "disagree": 1}, "on_each_pair's_order": {"agree": 25, "disagree": 0, "too_close_to_tell": 3}, "mean_difference": -0.466, "mean_absolute_difference_as_percent_of_the_mean_size": 55.9, "mean_absolute_difference_in_changes_between_members_as_percent_of_their_mean_size": 15.9}}}, {"quantity": "the level +2/0 with the passivant, in eV over the valence edge of 4H-SiC", "methods_and_checks": ["Plane-wave PAW DFT, with waves that fade out about a cutoff of 510 eV and end at 561, the one k-point (¼, ¼, ¼) and 0.01 eV of Gaussian smearing. The meta-GGA r²SCAN and the screened hybrid HSE06 each relaxed all the atoms, at a fixed lattice. The learned potential PET-MAD proposed the forms. Each defect is in its lowest held charge, and a group such as OH is whole unless a note says otherwise. A layer's band edges are calculated apart, in the same functional on a k-mesh, and lined up by the potential at its inner atoms. They are the bulk material's, and lack a thin layer's confinement, though a monolayer's are those of the lone sheet. A crystal's have r²SCAN's shift from spin–orbit coupling, which nothing else has, and a glass's lie in the tails of its bands. Against 10 measured activation energies of H₂'s reaction with dangling bonds and of the H's loss, with zero-point terms, HSE06 was 0.35 eV off on average (16% of their size). That missed our marks, but beat predicting no change between like cases. The others' mean misses were: HISS 0.36 eV (17%), r²SCAN 0.39 eV (18%). At the Si and Ge of a channel, its barriers counted from H₂ in the gas were on average 0.33 eV too low (21%), and its energies to free an H atom 0.48 eV too high (18%). Some of the measured barriers count from H₂ dissolved in the oxide, which could move that first error by 0.1 eV (6%) either way. Those are all in Si, SiGe, SiC or SiO₂, and no other material's, passivant's or step's energy was checked. r²SCAN's anharmonic X–H stretches were on average 2.6% from 12 measured ones, some of them on free surfaces. That failed our check, as it did no better between like cases than predicting no change. Against 10 measured levels of dangling bonds at Si and SiC under SiO₂, HSE06 was 0.58 eV off on average (28% of the gap). That failed our check, as it did no better between like cases than predicting no change. On Si its +1/0 levels were on average 0.31 eV too low (28%), and its 0/−1 levels 0.13 eV too high (12%). On SiC those of a C adatom over a second-layer C, which may not be the measured centre, were 2.01 eV too high (62%). On the hollow site, which was tried afterwards, its +1/0 level was 0.43 eV too low (13%), and its 0/−1 level 0.92 eV too high (28%). Against 46 measured levels of main-group defects in bulk crystals, placed in the middle of such stacks' channels, HSE06 gave a value for 43, and was 0.13 eV off on average (7% of the gap). That missed our marks, but beat predicting no change between like cases. Against 24 measured levels of transition metals placed likewise, HSE06 was 0.18 eV off on average (13% of the gap). That passed our check. Against 9 measured levels in insulators, which are less surely assigned, HSE06 gave a value for 7, and was 0.54 eV off on average (8% of the insulator's calculated gap), mostly too low. That missed our marks, but beat predicting no change between like cases. Against 36 measured valence offsets at insulators, HSE06 was 0.73 eV off on average (36% of their size), mostly too low. That missed our marks, but beat predicting no change between like cases. HSE06's isotropic hyperfine couplings were a median of 22% from 9 measured ones. That missed our marks, but beat predicting no change between like cases. For SiO₂ on the polar faces of 4H-SiC, the HSE06 barrier for holes from 4H-SiC into amorphous SiO₂, at its (0001) face, is 0.64 eV (23%) under the median of 4 laboratories' measurements, which span 1.1 eV. For SiO₂ on the polar faces of 4H-SiC, the HSE06 barrier for electrons from the valence edge of 4H-SiC into amorphous SiO₂, at its (0001) face, is 0.72 eV (12%) under one laboratory's measurement."], "members": [{"member": "B in place of the C", "note": "With the passivant: In HSE06's charge +2 every held start rebonded, so that the defect left the site at which it was made, or spread into the glass. A level to a charge that stayed includes that rearrangement, which needn't be undone when the carrier returns.", "HSE06": 0.16, "HISS": 0.43, "TASK": -0.46, "r²SCAN": -0.29}, {"member": "Cl", "note": "The stack was built round an H atom at this site, so a larger passivant may have less room than one that was there as the insulator grew. In HSE06 the passivant isn't only a cap, as it also bonds to other atoms: in charge +2, Si178. Such a charge's energies aren't those of one bond. With the passivant: In HSE06's charge +2 every held start rebonded, so that the defect left the site at which it was made, or spread into the glass. A level to a charge that stayed includes that rearrangement, which needn't be undone when the carrier returns. With the passivant: In r²SCAN charge +1 lies 1.42 eV lower, by its relaxation alone, once the defect has moved to a site nearby, which isn't counted here.", "HSE06": 0.96, "HISS": 1.26, "TASK": 0.63, "r²SCAN": 0.58}, {"member": "H", "note": "With the passivant: In HSE06's charge +2 every held start rebonded, so that the defect left the site at which it was made, or spread into the glass. A level to a charge that stayed includes that rearrangement, which needn't be undone when the carrier returns.", "HSE06": 0.52, "HISS": 0.85, "TASK": 0.11}, {"member": "OH", "note": "The stack was built round an H atom at this site, so a larger passivant may have less room than one that was there as the insulator grew. With the passivant: In HSE06's charge +2 and +1 every held start rebonded, so that the defect left the site at which it was made, or spread into the glass. A level to a charge that stayed includes that rearrangement, which needn't be undone when the carrier returns.", "HSE06": 0.79, "HISS": 1.1, "TASK": 0.34, "r²SCAN": 0.42}], "agreement": {"margin": 0.05, "HISS against HSE06": {"on_each_member's_sign": {"agree": 4, "disagree": 0}, "on_each_pair's_order": {"agree": 6, "disagree": 0}, "mean_difference": 0.302, "mean_absolute_difference_as_percent_of_the_mean_size": 49.8, "mean_absolute_difference_in_changes_between_members_as_percent_of_their_mean_size": 7.1}, "TASK against HSE06": {"on_each_member's_sign": {"agree": 3, "disagree": 1}, "on_each_pair's_order": {"agree": 6, "disagree": 0}, "mean_difference": -0.453, "mean_absolute_difference_as_percent_of_the_mean_size": 74.5, "mean_absolute_difference_in_changes_between_members_as_percent_of_their_mean_size": 34.1}, "r²SCAN against HSE06": {"on_each_member's_sign": {"agree": 2, "disagree": 1}, "on_each_pair's_order": {"agree": 3, "disagree": 0}, "mean_difference": -0.4, "mean_absolute_difference_as_percent_of_the_mean_size": 62.8, "mean_absolute_difference_in_changes_between_members_as_percent_of_their_mean_size": 10.0}}}, {"quantity": "the level +1/0 with the passivant, in eV over the valence edge of 4H-SiC", "methods_and_checks": ["Plane-wave PAW DFT, with waves that fade out about a cutoff of 510 eV and end at 561, the one k-point (¼, ¼, ¼) and 0.01 eV of Gaussian smearing. The meta-GGA r²SCAN and the screened hybrid HSE06 each relaxed all the atoms, at a fixed lattice. The learned potential PET-MAD proposed the forms. Each defect is in its lowest held charge, and a group such as OH is whole unless a note says otherwise. A layer's band edges are calculated apart, in the same functional on a k-mesh, and lined up by the potential at its inner atoms. They are the bulk material's, and lack a thin layer's confinement, though a monolayer's are those of the lone sheet. A crystal's have r²SCAN's shift from spin–orbit coupling, which nothing else has, and a glass's lie in the tails of its bands. Against 10 measured activation energies of H₂'s reaction with dangling bonds and of the H's loss, with zero-point terms, HSE06 was 0.35 eV off on average (16% of their size). That missed our marks, but beat predicting no change between like cases. The others' mean misses were: HISS 0.36 eV (17%), r²SCAN 0.39 eV (18%). At the Si and Ge of a channel, its barriers counted from H₂ in the gas were on average 0.33 eV too low (21%), and its energies to free an H atom 0.48 eV too high (18%). Some of the measured barriers count from H₂ dissolved in the oxide, which could move that first error by 0.1 eV (6%) either way. Those are all in Si, SiGe, SiC or SiO₂, and no other material's, passivant's or step's energy was checked. r²SCAN's anharmonic X–H stretches were on average 2.6% from 12 measured ones, some of them on free surfaces. That failed our check, as it did no better between like cases than predicting no change. Against 10 measured levels of dangling bonds at Si and SiC under SiO₂, HSE06 was 0.58 eV off on average (28% of the gap). That failed our check, as it did no better between like cases than predicting no change. On Si its +1/0 levels were on average 0.31 eV too low (28%), and its 0/−1 levels 0.13 eV too high (12%). On SiC those of a C adatom over a second-layer C, which may not be the measured centre, were 2.01 eV too high (62%). On the hollow site, which was tried afterwards, its +1/0 level was 0.43 eV too low (13%), and its 0/−1 level 0.92 eV too high (28%). Against 46 measured levels of main-group defects in bulk crystals, placed in the middle of such stacks' channels, HSE06 gave a value for 43, and was 0.13 eV off on average (7% of the gap). That missed our marks, but beat predicting no change between like cases. Against 24 measured levels of transition metals placed likewise, HSE06 was 0.18 eV off on average (13% of the gap). That passed our check. Against 9 measured levels in insulators, which are less surely assigned, HSE06 gave a value for 7, and was 0.54 eV off on average (8% of the insulator's calculated gap), mostly too low. That missed our marks, but beat predicting no change between like cases. Against 36 measured valence offsets at insulators, HSE06 was 0.73 eV off on average (36% of their size), mostly too low. That missed our marks, but beat predicting no change between like cases. HSE06's isotropic hyperfine couplings were a median of 22% from 9 measured ones. That missed our marks, but beat predicting no change between like cases. For SiO₂ on the polar faces of 4H-SiC, the HSE06 barrier for holes from 4H-SiC into amorphous SiO₂, at its (0001) face, is 0.64 eV (23%) under the median of 4 laboratories' measurements, which span 1.1 eV. For SiO₂ on the polar faces of 4H-SiC, the HSE06 barrier for electrons from the valence edge of 4H-SiC into amorphous SiO₂, at its (0001) face, is 0.72 eV (12%) under one laboratory's measurement."], "members": [{"member": "B in place of the C", "note": "In HSE06 these two charges are never the lowest together. With the passivant: In HSE06's charge +2 every held start rebonded, so that the defect left the site at which it was made, or spread into the glass. A level to a charge that stayed includes that rearrangement, which needn't be undone when the carrier returns.", "HSE06": 0.08, "HISS": 0.35, "TASK": -0.34, "r²SCAN": -0.25}, {"member": "Cl", "note": "In HSE06 these two charges are never the lowest together. The stack was built round an H atom at this site, so a larger passivant may have less room than one that was there as the insulator grew. In HSE06 the passivant isn't only a cap, as it also bonds to other atoms: in charge +2, Si178. Such a charge's energies aren't those of one bond. With the passivant: In HSE06's charge +2 every held start rebonded, so that the defect left the site at which it was made, or spread into the glass. A level to a charge that stayed includes that rearrangement, which needn't be undone when the carrier returns. With the passivant: In r²SCAN charge +1 lies 1.42 eV lower, by its relaxation alone, once the defect has moved to a site nearby, which isn't counted here.", "HSE06": 0.12, "HISS": 0.34, "TASK": -0.15, "r²SCAN": -0.15}, {"member": "H", "note": "In HSE06 these two charges are never the lowest together. With the passivant: In HSE06's charge +2 every held start rebonded, so that the defect left the site at which it was made, or spread into the glass. A level to a charge that stayed includes that rearrangement, which needn't be undone when the carrier returns.", "HSE06": -0.14, "HISS": 0.07, "TASK": -0.46, "r²SCAN": -0.37}, {"member": "N in place of the C", "note": "With the passivant: In HSE06's charge −1 and −2 every held start rebonded, so that the defect left the site at which it was made, or spread into the glass. A level to a charge that stayed includes that rearrangement, which needn't be undone when the carrier returns.", "HSE06": 1.15, "HISS": 1.61, "TASK": 0.75, "r²SCAN": 0.85}, {"member": "NH₂", "note": "The stack was built round an H atom at this site, so a larger passivant may have less room than one that was there as the insulator grew. In HSE06 the passivant isn't only a cap, as it also bonds to other atoms: in charge +2 and +1, Si176. Such a charge's energies aren't those of one bond. With the passivant: In HSE06's charge +2 and +1 every held start rebonded, so that the defect left the site at which it was made, or spread into the glass. A level to a charge that stayed includes that rearrangement, which needn't be undone when the carrier returns.", "HSE06": 1.75, "HISS": 2.2, "TASK": 1.37, "r²SCAN": 1.45}, {"member": "O", "note": "The stack was built round an H atom at this site, so a larger passivant may have less room than one that was there as the insulator grew. With the passivant: In HSE06's charge +3, +2, +1, 0 and −1 every held start rebonded, so that the defect left the site at which it was made, or spread into the glass. With the passivant: In HSE06's charge +3 and +2 the defect's rebonding has left Si175 short of a bond, about 4 Å away and 0.8 Å into the 4H-SiC from interface 1, the Si face, (0001), of 4H-SiC under SiO₂. In charge +2 an unpaired electron is centred there. In HSE06's charge +3 and +2 the defect's rebonding has left Si176 short of a bond, about 4 Å away and 1.2 Å into the 4H-SiC from interface 1, the Si face, (0001), of 4H-SiC under SiO₂. A carrier on such an atom counts as staying at the defect, but the place given doesn't follow it there.", "HSE06": 1.37, "HISS": 1.66, "TASK": 1.06, "r²SCAN": 0.91}, {"member": "OH", "note": "In HSE06 these two charges are never the lowest together. The stack was built round an H atom at this site, so a larger passivant may have less room than one that was there as the insulator grew. With the passivant: In HSE06's charge +2 and +1 every held start rebonded, so that the defect left the site at which it was made, or spread into the glass. A level to a charge that stayed includes that rearrangement, which needn't be undone when the carrier returns.", "HSE06": 0.63, "HISS": 0.92, "TASK": 0.13, "r²SCAN": 0.35}, {"member": "P in place of the C", "HSE06": 0.95, "HISS": 1.27, "TASK": 0.6, "r²SCAN": 0.62}, {"member": "SH", "note": "The stack was built round an H atom at this site, so a larger passivant may have less room than one that was there as the insulator grew. In HSE06 the passivant isn't only a cap, as it also bonds to other atoms: in charge +2 and +1, Si178. Such a charge's energies aren't those of one bond. With the passivant: In HSE06's charge +2 and +1 every held start rebonded, so that the defect left the site at which it was made, or spread into the glass. A level to a charge that stayed includes that rearrangement, which needn't be undone when the carrier returns. With the passivant: In r²SCAN charge 0 lies 0.30 eV lower, by its relaxation alone, once the defect has moved to a site nearby, which isn't counted here.", "HSE06": 2.03, "HISS": 2.41, "TASK": 1.88, "r²SCAN": 1.76}], "agreement": {"margin": 0.05, "HISS against HSE06": {"on_each_member's_sign": {"agree": 8, "disagree": 1}, "on_each_pair's_order": {"agree": 34, "disagree": 0, "too_close_to_tell": 2}, "mean_difference": 0.321, "mean_absolute_difference_as_percent_of_the_mean_size": 35.2, "mean_absolute_difference_in_changes_between_members_as_percent_of_their_mean_size": 11.6}, "TASK against HSE06": {"on_each_member's_sign": {"agree": 7, "disagree": 2}, "on_each_pair's_order": {"agree": 35, "disagree": 0, "too_close_to_tell": 1}, "mean_difference": -0.344, "mean_absolute_difference_as_percent_of_the_mean_size": 37.7, "mean_absolute_difference_in_changes_between_members_as_percent_of_their_mean_size": 12.5}, "r²SCAN against HSE06": {"on_each_member's_sign": {"agree": 7, "disagree": 2}, "on_each_pair's_order": {"agree": 35, "disagree": 0, "too_close_to_tell": 1}, "mean_difference": -0.308, "mean_absolute_difference_as_percent_of_the_mean_size": 33.7, "mean_absolute_difference_in_changes_between_members_as_percent_of_their_mean_size": 7.4}}}, {"quantity": "the level 0/−1 with the passivant, in eV over the valence edge of 4H-SiC", "methods_and_checks": ["Plane-wave PAW DFT, with waves that fade out about a cutoff of 510 eV and end at 561, the one k-point (¼, ¼, ¼) and 0.01 eV of Gaussian smearing. The meta-GGA r²SCAN and the screened hybrid HSE06 each relaxed all the atoms, at a fixed lattice. The learned potential PET-MAD proposed the forms. Each defect is in its lowest held charge, and a group such as OH is whole unless a note says otherwise. A layer's band edges are calculated apart, in the same functional on a k-mesh, and lined up by the potential at its inner atoms. They are the bulk material's, and lack a thin layer's confinement, though a monolayer's are those of the lone sheet. A crystal's have r²SCAN's shift from spin–orbit coupling, which nothing else has, and a glass's lie in the tails of its bands. Against 10 measured activation energies of H₂'s reaction with dangling bonds and of the H's loss, with zero-point terms, HSE06 was 0.35 eV off on average (16% of their size). That missed our marks, but beat predicting no change between like cases. The others' mean misses were: HISS 0.36 eV (17%), r²SCAN 0.39 eV (18%). At the Si and Ge of a channel, its barriers counted from H₂ in the gas were on average 0.33 eV too low (21%), and its energies to free an H atom 0.48 eV too high (18%). Some of the measured barriers count from H₂ dissolved in the oxide, which could move that first error by 0.1 eV (6%) either way. Those are all in Si, SiGe, SiC or SiO₂, and no other material's, passivant's or step's energy was checked. r²SCAN's anharmonic X–H stretches were on average 2.6% from 12 measured ones, some of them on free surfaces. That failed our check, as it did no better between like cases than predicting no change. Against 10 measured levels of dangling bonds at Si and SiC under SiO₂, HSE06 was 0.58 eV off on average (28% of the gap). That failed our check, as it did no better between like cases than predicting no change. On Si its +1/0 levels were on average 0.31 eV too low (28%), and its 0/−1 levels 0.13 eV too high (12%). On SiC those of a C adatom over a second-layer C, which may not be the measured centre, were 2.01 eV too high (62%). On the hollow site, which was tried afterwards, its +1/0 level was 0.43 eV too low (13%), and its 0/−1 level 0.92 eV too high (28%). Against 46 measured levels of main-group defects in bulk crystals, placed in the middle of such stacks' channels, HSE06 gave a value for 43, and was 0.13 eV off on average (7% of the gap). That missed our marks, but beat predicting no change between like cases. Against 24 measured levels of transition metals placed likewise, HSE06 was 0.18 eV off on average (13% of the gap). That passed our check. Against 9 measured levels in insulators, which are less surely assigned, HSE06 gave a value for 7, and was 0.54 eV off on average (8% of the insulator's calculated gap), mostly too low. That missed our marks, but beat predicting no change between like cases. Against 36 measured valence offsets at insulators, HSE06 was 0.73 eV off on average (36% of their size), mostly too low. That missed our marks, but beat predicting no change between like cases. HSE06's isotropic hyperfine couplings were a median of 22% from 9 measured ones. That missed our marks, but beat predicting no change between like cases. For SiO₂ on the polar faces of 4H-SiC, the HSE06 barrier for holes from 4H-SiC into amorphous SiO₂, at its (0001) face, is 0.64 eV (23%) under the median of 4 laboratories' measurements, which span 1.1 eV. For SiO₂ on the polar faces of 4H-SiC, the HSE06 barrier for electrons from the valence edge of 4H-SiC into amorphous SiO₂, at its (0001) face, is 0.72 eV (12%) under one laboratory's measurement."], "members": [{"member": "B in place of the C", "note": "With the passivant: In HSE06's charge +2 every held start rebonded, so that the defect left the site at which it was made, or spread into the glass. A level to a charge that stayed includes that rearrangement, which needn't be undone when the carrier returns.", "HSE06": 3.92, "HISS": 4.35, "TASK": 3.58, "r²SCAN": 3.4}, {"member": "N in place of the C", "note": "With the passivant: In HSE06's charge −1 and −2 every held start rebonded, so that the defect left the site at which it was made, or spread into the glass. A level to a charge that stayed includes that rearrangement, which needn't be undone when the carrier returns.", "HSE06": 2.16, "HISS": 2.41, "TASK": 2.0, "r²SCAN": 1.6}, {"member": "O", "note": "The stack was built round an H atom at this site, so a larger passivant may have less room than one that was there as the insulator grew. With the passivant: In HSE06's charge +3, +2, +1, 0 and −1 every held start rebonded, so that the defect left the site at which it was made, or spread into the glass. With the passivant: In HSE06's charge +3 and +2 the defect's rebonding has left Si175 short of a bond, about 4 Å away and 0.8 Å into the 4H-SiC from interface 1, the Si face, (0001), of 4H-SiC under SiO₂. In charge +2 an unpaired electron is centred there. In HSE06's charge +3 and +2 the defect's rebonding has left Si176 short of a bond, about 4 Å away and 1.2 Å into the 4H-SiC from interface 1, the Si face, (0001), of 4H-SiC under SiO₂. A carrier on such an atom counts as staying at the defect, but the place given doesn't follow it there.", "HSE06": 2.31, "HISS": 2.84, "TASK": 1.98, "r²SCAN": 1.88}, {"member": "P in place of the C", "HSE06": 3.62, "HISS": 4.05, "TASK": 3.43, "r²SCAN": 3.09}], "agreement": {"margin": 0.05, "HISS against HSE06": {"on_each_member's_sign": {"agree": 4, "disagree": 0}, "on_each_pair's_order": {"agree": 6, "disagree": 0}, "mean_difference": 0.41, "mean_absolute_difference_as_percent_of_the_mean_size": 13.7, "mean_absolute_difference_in_changes_between_members_as_percent_of_their_mean_size": 12.7}, "TASK against HSE06": {"on_each_member's_sign": {"agree": 4, "disagree": 0}, "on_each_pair's_order": {"agree": 5, "disagree": 0, "too_close_to_tell": 1}, "mean_difference": -0.255, "mean_absolute_difference_as_percent_of_the_mean_size": 8.5, "mean_absolute_difference_in_changes_between_members_as_percent_of_their_mean_size": 10.3}, "r²SCAN against HSE06": {"on_each_member's_sign": {"agree": 4, "disagree": 0}, "on_each_pair's_order": {"agree": 6, "disagree": 0}, "mean_difference": -0.51, "mean_absolute_difference_as_percent_of_the_mean_size": 17.0, "mean_absolute_difference_in_changes_between_members_as_percent_of_their_mean_size": 6.1}}}, {"quantity": "the binding energy against the free atoms or radicals, in eV, with the Fermi level at mid-gap in 4H-SiC", "methods_and_checks": ["Plane-wave PAW DFT, with waves that fade out about a cutoff of 510 eV and end at 561, the one k-point (¼, ¼, ¼) and 0.01 eV of Gaussian smearing. The meta-GGA r²SCAN and the screened hybrid HSE06 each relaxed all the atoms, at a fixed lattice. The learned potential PET-MAD proposed the forms. Each defect is in its lowest held charge, and a group such as OH is whole unless a note says otherwise. A layer's band edges are calculated apart, in the same functional on a k-mesh, and lined up by the potential at its inner atoms. They are the bulk material's, and lack a thin layer's confinement, though a monolayer's are those of the lone sheet. A crystal's have r²SCAN's shift from spin–orbit coupling, which nothing else has, and a glass's lie in the tails of its bands. Against 10 measured activation energies of H₂'s reaction with dangling bonds and of the H's loss, with zero-point terms, HSE06 was 0.35 eV off on average (16% of their size). That missed our marks, but beat predicting no change between like cases. The others' mean misses were: HISS 0.36 eV (17%), r²SCAN 0.39 eV (18%). At the Si and Ge of a channel, its barriers counted from H₂ in the gas were on average 0.33 eV too low (21%), and its energies to free an H atom 0.48 eV too high (18%). Some of the measured barriers count from H₂ dissolved in the oxide, which could move that first error by 0.1 eV (6%) either way. Those are all in Si, SiGe, SiC or SiO₂, and no other material's, passivant's or step's energy was checked. r²SCAN's anharmonic X–H stretches were on average 2.6% from 12 measured ones, some of them on free surfaces. That failed our check, as it did no better between like cases than predicting no change. Against 10 measured levels of dangling bonds at Si and SiC under SiO₂, HSE06 was 0.58 eV off on average (28% of the gap). That failed our check, as it did no better between like cases than predicting no change. On Si its +1/0 levels were on average 0.31 eV too low (28%), and its 0/−1 levels 0.13 eV too high (12%). On SiC those of a C adatom over a second-layer C, which may not be the measured centre, were 2.01 eV too high (62%). On the hollow site, which was tried afterwards, its +1/0 level was 0.43 eV too low (13%), and its 0/−1 level 0.92 eV too high (28%). Against 46 measured levels of main-group defects in bulk crystals, placed in the middle of such stacks' channels, HSE06 gave a value for 43, and was 0.13 eV off on average (7% of the gap). That missed our marks, but beat predicting no change between like cases. Against 24 measured levels of transition metals placed likewise, HSE06 was 0.18 eV off on average (13% of the gap). That passed our check. Against 9 measured levels in insulators, which are less surely assigned, HSE06 gave a value for 7, and was 0.54 eV off on average (8% of the insulator's calculated gap), mostly too low. That missed our marks, but beat predicting no change between like cases. Against 36 measured valence offsets at insulators, HSE06 was 0.73 eV off on average (36% of their size), mostly too low. That missed our marks, but beat predicting no change between like cases. HSE06's isotropic hyperfine couplings were a median of 22% from 9 measured ones. That missed our marks, but beat predicting no change between like cases. For SiO₂ on the polar faces of 4H-SiC, the HSE06 barrier for holes from 4H-SiC into amorphous SiO₂, at its (0001) face, is 0.64 eV (23%) under the median of 4 laboratories' measurements, which span 1.1 eV. For SiO₂ on the polar faces of 4H-SiC, the HSE06 barrier for electrons from the valence edge of 4H-SiC into amorphous SiO₂, at its (0001) face, is 0.72 eV (12%) under one laboratory's measurement."], "members": [{"member": "Cl", "note": "At mid-gap HSE06 has the charge +1 when bare, and 0 with the passivant. The stack was built round an H atom at this site, so a larger passivant may have less room than one that was there as the insulator grew. In HSE06 the passivant isn't only a cap, as it also bonds to other atoms: in charge +2, Si178. Such a charge's energies aren't those of one bond. With the passivant: In HSE06's charge +2 every held start rebonded, so that the defect left the site at which it was made, or spread into the glass. A level to a charge that stayed includes that rearrangement, which needn't be undone when the carrier returns. With the passivant: In r²SCAN charge +1 lies 1.42 eV lower, by its relaxation alone, once the defect has moved to a site nearby, which isn't counted here.", "HSE06": 1.94, "HISS": 1.85, "r²SCAN": 2.17}, {"member": "F", "note": "At mid-gap HSE06 has the charge +1 when bare, and 0 with the passivant. The stack was built round an H atom at this site, so a larger passivant may have less room than one that was there as the insulator grew.", "HSE06": 3.84, "HISS": 3.75, "r²SCAN": 4.07}, {"member": "H", "note": "At mid-gap HSE06 has the charge +1 when bare, and 0 with the passivant. With the passivant: In HSE06's charge +2 every held start rebonded, so that the defect left the site at which it was made, or spread into the glass. A level to a charge that stayed includes that rearrangement, which needn't be undone when the carrier returns.", "HSE06": 3.74, "HISS": 3.68, "r²SCAN": 3.88}, {"member": "NH₂", "note": "At mid-gap HSE06 has the charge +1 when bare, and +1 with the passivant. The stack was built round an H atom at this site, so a larger passivant may have less room than one that was there as the insulator grew. In HSE06 the passivant isn't only a cap, as it also bonds to other atoms: in charge +2 and +1, Si176. Such a charge's energies aren't those of one bond. With the passivant: In HSE06's charge +2 and +1 every held start rebonded, so that the defect left the site at which it was made, or spread into the glass. A level to a charge that stayed includes that rearrangement, which needn't be undone when the carrier returns.", "HSE06": 2.97, "HISS": 3.08, "r²SCAN": 3.04}, {"member": "O", "note": "At mid-gap HSE06 has the charge +1 when bare, and 0 with the passivant. The stack was built round an H atom at this site, so a larger passivant may have less room than one that was there as the insulator grew. With the passivant: In HSE06's charge +3, +2, +1, 0 and −1 every held start rebonded, so that the defect left the site at which it was made, or spread into the glass. With the passivant: In HSE06's charge +3 and +2 the defect's rebonding has left Si175 short of a bond, about 4 Å away and 0.8 Å into the 4H-SiC from interface 1, the Si face, (0001), of 4H-SiC under SiO₂. In charge +2 an unpaired electron is centred there. In HSE06's charge +3 and +2 the defect's rebonding has left Si176 short of a bond, about 4 Å away and 1.2 Å into the 4H-SiC from interface 1, the Si face, (0001), of 4H-SiC under SiO₂. A carrier on such an atom counts as staying at the defect, but the place given doesn't follow it there.", "HSE06": 4.86, "HISS": 4.69, "r²SCAN": 5.29}, {"member": "OH", "note": "At mid-gap HSE06 has the charge +1 when bare, and 0 with the passivant. The stack was built round an H atom at this site, so a larger passivant may have less room than one that was there as the insulator grew. With the passivant: In HSE06's charge +2 and +1 every held start rebonded, so that the defect left the site at which it was made, or spread into the glass. A level to a charge that stayed includes that rearrangement, which needn't be undone when the carrier returns.", "HSE06": 3.25, "HISS": 3.14, "r²SCAN": 3.41}, {"member": "SH", "note": "At mid-gap HSE06 has the charge +1 when bare, and +1 with the passivant. The stack was built round an H atom at this site, so a larger passivant may have less room than one that was there as the insulator grew. In HSE06 the passivant isn't only a cap, as it also bonds to other atoms: in charge +2 and +1, Si178. Such a charge's energies aren't those of one bond. With the passivant: In HSE06's charge +2 and +1 every held start rebonded, so that the defect left the site at which it was made, or spread into the glass. A level to a charge that stayed includes that rearrangement, which needn't be undone when the carrier returns. With the passivant: In r²SCAN charge 0 lies 0.30 eV lower, by its relaxation alone, once the defect has moved to a site nearby, which isn't counted here.", "HSE06": 1.86, "HISS": 1.93, "r²SCAN": 2.09}], "agreement": {"margin": 0.05, "all methods": {"on_each_member's_sign": {"agree": 7, "disagree": 0}, "on_each_pair's_order": {"agree": 20, "disagree": 1}}, "HISS against HSE06": {"on_each_member's_sign": {"agree": 7, "disagree": 0}, "on_each_pair's_order": {"agree": 20, "disagree": 1}, "mean_difference": -0.0486, "mean_absolute_difference_as_percent_of_the_mean_size": 3.1, "mean_absolute_difference_in_changes_between_members_as_percent_of_their_mean_size": 9.1}, "r²SCAN against HSE06": {"on_each_member's_sign": {"agree": 7, "disagree": 0}, "on_each_pair's_order": {"agree": 21, "disagree": 0}, "mean_difference": 0.213, "mean_absolute_difference_as_percent_of_the_mean_size": 6.6, "mean_absolute_difference_in_changes_between_members_as_percent_of_their_mean_size": 9.8}}}, {"quantity": "the level −1/−2 with the passivant, in eV over the valence edge of 4H-SiC", "methods_and_checks": ["Plane-wave PAW DFT, with waves that fade out about a cutoff of 510 eV and end at 561, the one k-point (¼, ¼, ¼) and 0.01 eV of Gaussian smearing. The meta-GGA r²SCAN and the screened hybrid HSE06 each relaxed all the atoms, at a fixed lattice. The learned potential PET-MAD proposed the forms. Each defect is in its lowest held charge, and a group such as OH is whole unless a note says otherwise. A layer's band edges are calculated apart, in the same functional on a k-mesh, and lined up by the potential at its inner atoms. They are the bulk material's, and lack a thin layer's confinement, though a monolayer's are those of the lone sheet. A crystal's have r²SCAN's shift from spin–orbit coupling, which nothing else has, and a glass's lie in the tails of its bands. Against 10 measured activation energies of H₂'s reaction with dangling bonds and of the H's loss, with zero-point terms, HSE06 was 0.35 eV off on average (16% of their size). That missed our marks, but beat predicting no change between like cases. The others' mean misses were: HISS 0.36 eV (17%), r²SCAN 0.39 eV (18%). At the Si and Ge of a channel, its barriers counted from H₂ in the gas were on average 0.33 eV too low (21%), and its energies to free an H atom 0.48 eV too high (18%). Some of the measured barriers count from H₂ dissolved in the oxide, which could move that first error by 0.1 eV (6%) either way. Those are all in Si, SiGe, SiC or SiO₂, and no other material's, passivant's or step's energy was checked. r²SCAN's anharmonic X–H stretches were on average 2.6% from 12 measured ones, some of them on free surfaces. That failed our check, as it did no better between like cases than predicting no change. Against 10 measured levels of dangling bonds at Si and SiC under SiO₂, HSE06 was 0.58 eV off on average (28% of the gap). That failed our check, as it did no better between like cases than predicting no change. On Si its +1/0 levels were on average 0.31 eV too low (28%), and its 0/−1 levels 0.13 eV too high (12%). On SiC those of a C adatom over a second-layer C, which may not be the measured centre, were 2.01 eV too high (62%). On the hollow site, which was tried afterwards, its +1/0 level was 0.43 eV too low (13%), and its 0/−1 level 0.92 eV too high (28%). Against 46 measured levels of main-group defects in bulk crystals, placed in the middle of such stacks' channels, HSE06 gave a value for 43, and was 0.13 eV off on average (7% of the gap). That missed our marks, but beat predicting no change between like cases. Against 24 measured levels of transition metals placed likewise, HSE06 was 0.18 eV off on average (13% of the gap). That passed our check. Against 9 measured levels in insulators, which are less surely assigned, HSE06 gave a value for 7, and was 0.54 eV off on average (8% of the insulator's calculated gap), mostly too low. That missed our marks, but beat predicting no change between like cases. Against 36 measured valence offsets at insulators, HSE06 was 0.73 eV off on average (36% of their size), mostly too low. That missed our marks, but beat predicting no change between like cases. HSE06's isotropic hyperfine couplings were a median of 22% from 9 measured ones. That missed our marks, but beat predicting no change between like cases. For SiO₂ on the polar faces of 4H-SiC, the HSE06 barrier for holes from 4H-SiC into amorphous SiO₂, at its (0001) face, is 0.64 eV (23%) under the median of 4 laboratories' measurements, which span 1.1 eV. For SiO₂ on the polar faces of 4H-SiC, the HSE06 barrier for electrons from the valence edge of 4H-SiC into amorphous SiO₂, at its (0001) face, is 0.72 eV (12%) under one laboratory's measurement."], "members": [{"member": "N in place of the C", "note": "With the passivant: In HSE06's charge −1 and −2 every held start rebonded, so that the defect left the site at which it was made, or spread into the glass. A level to a charge that stayed includes that rearrangement, which needn't be undone when the carrier returns.", "HSE06": 3.22, "HISS": 3.73, "TASK": 3.05, "r²SCAN": 2.82}, {"member": "P in place of the C", "HSE06": 3.74, "HISS": 4.25, "TASK": 3.7, "r²SCAN": 3.35}], "agreement": {"margin": 0.05, "HISS against HSE06": {"on_each_member's_sign": {"agree": 2, "disagree": 0}, "on_each_pair's_order": {"agree": 1, "disagree": 0}, "mean_difference": 0.51, "mean_absolute_difference_as_percent_of_the_mean_size": 14.7, "mean_absolute_difference_in_changes_between_members_as_percent_of_their_mean_size": 0.0}, "TASK against HSE06": {"on_each_member's_sign": {"agree": 2, "disagree": 0}, "on_each_pair's_order": {"agree": 1, "disagree": 0}, "mean_difference": -0.105, "mean_absolute_difference_as_percent_of_the_mean_size": 3.0, "mean_absolute_difference_in_changes_between_members_as_percent_of_their_mean_size": 25.0}, "r²SCAN against HSE06": {"on_each_member's_sign": {"agree": 2, "disagree": 0}, "on_each_pair's_order": {"agree": 1, "disagree": 0}, "mean_difference": -0.395, "mean_absolute_difference_as_percent_of_the_mean_size": 11.4, "mean_absolute_difference_in_changes_between_members_as_percent_of_their_mean_size": 1.9}}}]}